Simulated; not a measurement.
{"formula": "SrGa2S4", "space_group": "I422", "property": "elastic stiffness", "method": {"name": "r²SCAN, from the stresses under strains of about 1% with the atoms relaxed, at 0 K", "program": "dft", "known_error": "In our tests of r²SCAN on semiconductors and insulators without moments, the bulk modulus was typically 6% from the measured one (167 crystals), and the shear modulus 4%, mostly too high (57)."}, "notes": ["The constants are the independent ones, in Voigt's notation, with x along a and y in the plane of a and b.", "The first three moduli are a polycrystal's, as Hill's means of Reuss's and Voigt's bounds, and they give the sound speeds and the Debye temperature. The hydrostatic bulk modulus is a single crystal's, in the limit of zero pressure. The minimum conductivity is Cahill's estimate of what vibrations alone would carry in the same solid fully disordered, at high temperature, and isn't the crystal's.", "An elastically stable crystal can still have unstable vibrations.", "The remaining notes are on the crystal's structure and ground state.", "The gap in r²SCAN is typically 20 to 30% too narrow, by our tests."], "caution": "The crystal's structure or ground state is in some doubt; see the notes after the results.", "structure": {"cell": {"a": 7.462, "c": 5.98}, "sites": [["Sr", "2a", 0, 0, 0], ["Ga", "4c", 0, 0.5, 0], ["S", "8j", 0.1642, 0.6642, 0.25]], "relaxed_in": "r²SCAN", "starting_structure": "a calculated one from the Alexandria database"}, "values": {"bulk_modulus_GPa": 38.8, "shear_modulus_GPa": 24.4, "young_modulus_GPa": 60.5, "poisson_ratio": 0.24, "elastically_stable": true, "elastic_constants_GPa": {"C11": 59.2, "C12": 23.6, "C13": 18.7, "C33": 122, "C44": 23.8, "C66": 20.3}, "density_g_per_cm3": 3.54, "hydrostatic_bulk_modulus_GPa": 37.3, "bulk_modulus_bounds_GPa": [37.3, 40.3], "shear_modulus_bounds_GPa": [23.2, 25.5], "universal_anisotropy_index": 0.58, "bulk_over_shear_modulus": 1.59, "young_moduli_along_x_y_z_GPa": [48.7, 48.7, 114], "linear_compressibilities_along_x_y_z_per_TPa": [11.0, 11.0, 4.82], "longitudinal_sound_speed_km_per_s": 4.49, "transverse_sound_speed_km_per_s": 2.62, "mean_sound_speed_km_per_s": 2.91, "debye_temperature_K": 301, "minimum_lattice_thermal_conductivity_W_per_m_K": 0.65}, "ground_state": {"method": "r²SCAN", "program": "dft", "energy_above_hull_meV_per_atom": 33, "magnetic_order": "none"}, "notes_on_the_results": {"notes": ["The remaining notes are on the crystal's structure and ground state.", "The crystal lies 33 meV per atom above another structure of this formula, one from the Materials Project in space group Fddd."]}, "run_times": {"this_property": ["r²SCAN relaxation in a fixed cell for the elastic constants, 2 runs (7 atoms, 5×5×5 k-mesh, 5 steps): 8 to 12 s each on 16 vCPUs (AMD EPYC).", "r²SCAN relaxation in a fixed cell for the elastic constants, 3 runs (7 atoms, 5×5×5 k-mesh): from 11 s (1 step) to 16 s (4 steps) on 4 vCPUs, summing to 43 s.", "Together these used 8.2 vCPU-minutes."]}}